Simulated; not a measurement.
{"series": "Binding of L, with a charge of 0, to give Au(I) with 1 × L, at a net charge of +1", "what_changes": "the ligand L", "about": "These values are gathered from the members' own records, and the series may have further members that aren't given here. A pair of members is compared in the methods that have both. The methods disagree on it if two put it in opposite orders, each by more than any stated margin, and it's otherwise too close to tell if one is within that margin. Signs are counted likewise. A percentage is null where the mean size is within the margin. Agreement between methods doesn't show that they're right.", "quantities": [{"quantity": "log₁₀ K of binding, with 12 outer waters", "methods_and_checks": ["Single points in def2-TZVPD and SMD water, with any CCSD(T) in a local approximation (DLPNO) and near its basis limit, on B3LYP-D4's structures and vibrations of the lowest forms that a learned potential proposed, at 25 °C. Any CCSD(T) has ωB97M-V's outer waters. All methods share their arrangements, which scatter by about 6 kJ/mol a solute, so small differences between members may be chance. Against 553 binding constants that were measured, or follow from measured constants, ωB97M-V's values with 12 outer waters were 2.5 powers of ten off on average (50% of their mean size), with a mean error of +1.8. The other methods' average misses were: PBE0-D3(BJ) 3.3, r²SCAN-D4 2.9, CCSD(T) 2.5 (on 131). Between like-charged cases that differ only in the ion or the ligand, the 2741 changes were off by 67% of their measured mean size, and 92% of the 1754 of a power of ten or more had the right sign. Within one oxidation state, the 2708 changes were off by 67% of their measured mean size, and 92% of the 1736 of a power of ten or more had the right sign. The check of ωB97M-V, whose marks were 2 powers of ten, 50% and 85%, was missed."], "members": [{"member": "1,2,4-triazole, as C₂H₃N₃", "note": "[Au(H₂O)₂]⁺ + C₂H₃N₃ ⇌ [Au(C₂H₃N₃)(H₂O)]⁺ + H₂O.", "ωB97M-V": 8.0, "PBE0-D3(BJ)": 8.0, "r²SCAN-D4": 7.6, "CCSD(T)": 9.6}, {"member": "ammonia, as NH₃", "note": "[Au(H₂O)₂]⁺ + NH₃ ⇌ [Au(NH₃)(H₂O)]⁺ + H₂O.", "ωB97M-V": 9.2, "PBE0-D3(BJ)": 9.5, "r²SCAN-D4": 8.9, "CCSD(T)": 10.6}, {"member": "benzotriazole, as C₆H₅N₃", "note": "[Au(H₂O)₂]⁺ + C₆H₅N₃ ⇌ [Au(C₆H₅N₃)(H₂O)]⁺ + H₂O.", "ωB97M-V": 8.5, "PBE0-D3(BJ)": 9.9, "r²SCAN-D4": 9.2, "CCSD(T)": 10.1}, {"member": "ethanolamine, as C₂H₇NO", "note": "[Au(H₂O)₂]⁺ + C₂H₇NO ⇌ [Au(C₂H₇NO)(H₂O)]⁺ + H₂O.", "ωB97M-V": 9.8, "PBE0-D3(BJ)": 9.8, "r²SCAN-D4": 9.4, "CCSD(T)": 11.7}, {"member": "ethylenediamine, as C₂H₈N₂", "note": "[Au(H₂O)₂]⁺ + C₂H₈N₂ ⇌ [Au(C₂H₉N₂)(OH)]⁺ + H₂O. Its record lists a doubt.", "ωB97M-V": 16.0, "PBE0-D3(BJ)": 15.8, "r²SCAN-D4": 16.2, "CCSD(T)": 19.6}, {"member": "hydroxylamine, as NH₂OH", "note": "[Au(H₂O)₂]⁺ + NH₂OH ⇌ [Au(NH₂OH)(H₂O)]⁺ + H₂O.", "ωB97M-V": 9.3, "PBE0-D3(BJ)": 9.1, "r²SCAN-D4": 9.6, "CCSD(T)": 10.7}, {"member": "imidazole, as C₃H₄N₂", "note": "[Au(H₂O)₂]⁺ + C₃H₄N₂ ⇌ [Au(C₃H₄N₂)(H₂O)]⁺ + H₂O.", "ωB97M-V": 9.4, "PBE0-D3(BJ)": 9.3, "r²SCAN-D4": 8.7, "CCSD(T)": 11.1}, {"member": "pyrazole, as C₃H₄N₂", "note": "[Au(H₂O)₂]⁺ + C₃H₄N₂ ⇌ [Au(C₃H₄N₂)(H₂O)]⁺ + H₂O.", "ωB97M-V": 9.5, "PBE0-D3(BJ)": 10.1, "r²SCAN-D4": 9.8, "CCSD(T)": 11.0}, {"member": "thiourea, as CH₄N₂S", "note": "[Au(H₂O)₂]⁺ + CH₄N₂S ⇌ [Au(CH₄N₂S)(H₂O)]⁺ + H₂O. Its record lists a doubt.", "ωB97M-V": 14.9, "PBE0-D3(BJ)": 14.8, "r²SCAN-D4": 14.9, "CCSD(T)": 16.4}], "agreement": {"margin": 0.5, "all methods": {"on_each_member's_sign": {"agree": 9, "disagree": 0}, "on_each_pair's_order": {"agree": 20, "disagree": 2, "too_close_to_tell": 14}}, "PBE0-D3(BJ) against ωB97M-V": {"on_each_member's_sign": {"agree": 9, "disagree": 0}, "on_each_pair's_order": {"agree": 20, "disagree": 2, "too_close_to_tell": 14}, "mean_difference": 0.189, "mean_absolute_difference_as_percent_of_the_mean_size": 3.1, "mean_absolute_difference_in_changes_between_members_as_percent_of_their_mean_size": 18.4}, "r²SCAN-D4 against ωB97M-V": {"on_each_member's_sign": {"agree": 9, "disagree": 0}, "on_each_pair's_order": {"agree": 21, "disagree": 0, "too_close_to_tell": 15}, "mean_difference": -0.0333, "mean_absolute_difference_as_percent_of_the_mean_size": 3.5, "mean_absolute_difference_in_changes_between_members_as_percent_of_their_mean_size": 18.3}, "CCSD(T) against ωB97M-V": {"on_each_member's_sign": {"agree": 9, "disagree": 0}, "on_each_pair's_order": {"agree": 25, "disagree": 0, "too_close_to_tell": 11}, "mean_difference": 1.8, "mean_absolute_difference_as_percent_of_the_mean_size": 17.1, "mean_absolute_difference_in_changes_between_members_as_percent_of_their_mean_size": 20.5}}}, {"quantity": "log₁₀ K of binding, with no outer waters", "methods_and_checks": ["Single points in def2-TZVPD and SMD water, with any CCSD(T) in a local approximation (DLPNO) and near its basis limit, on B3LYP-D4's structures and vibrations of the lowest forms that a learned potential proposed, at 25 °C. Each species' form was chosen by ωB97M-V, allowing for outer waters, and so needn't be its lowest without them, or in another method. Against 553 binding constants that were measured, or follow from measured constants, ωB97M-V's values with no outer waters were 9.3 powers of ten off on average (185% of their mean size), with a mean error of +9.3. The other methods' average misses were: PBE0-D3(BJ) 10.0, r²SCAN-D4 10.1, LC-ωPBE-D3(BJ) 10.4, CCSD(T) 9.1 (on 188). Between like-charged cases that differ only in the ion or the ligand, the 2741 changes were off by 121% of their measured mean size, and 93% of the 1754 of a power of ten or more had the right sign. Within one oxidation state, the 2708 changes were off by 120% of their measured mean size, and 93% of the 1736 of a power of ten or more had the right sign. The check of ωB97M-V, whose marks were 2 powers of ten, 50% and 85%, was missed."], "members": [{"member": "1,2,4-triazole, as C₂H₃N₃", "note": "[Au(H₂O)₂]⁺ + C₂H₃N₃ ⇌ [Au(C₂H₃N₃)(H₂O)]⁺ + H₂O.", "ωB97M-V": 10.2, "PBE0-D3(BJ)": 11.8, "r²SCAN-D4": 11.6, "LC-ωPBE-D3(BJ)": 11.7, "CCSD(T)": 11.8}, {"member": "ammonia, as NH₃", "note": "[Au(H₂O)₂]⁺ + NH₃ ⇌ [Au(NH₃)(H₂O)]⁺ + H₂O.", "ωB97M-V": 15.0, "PBE0-D3(BJ)": 16.7, "r²SCAN-D4": 16.5, "LC-ωPBE-D3(BJ)": 16.0, "CCSD(T)": 16.4}, {"member": "benzotriazole, as C₆H₅N₃", "note": "[Au(H₂O)₂]⁺ + C₆H₅N₃ ⇌ [Au(C₆H₅N₃)(H₂O)]⁺ + H₂O.", "ωB97M-V": 9.2, "PBE0-D3(BJ)": 11.1, "r²SCAN-D4": 11.2, "LC-ωPBE-D3(BJ)": 10.8, "CCSD(T)": 10.8}, {"member": "ethanolamine, as C₂H₇NO", "note": "[Au(H₂O)₂]⁺ + C₂H₇NO ⇌ [Au(C₂H₇NO)(H₂O)]⁺ + H₂O.", "ωB97M-V": 13.7, "PBE0-D3(BJ)": 15.4, "r²SCAN-D4": 15.5, "LC-ωPBE-D3(BJ)": 14.8, "CCSD(T)": 15.7}, {"member": "ethylenediamine, as C₂H₈N₂", "note": "[Au(H₂O)₂]⁺ + C₂H₈N₂ ⇌ [Au(C₂H₉N₂)(OH)]⁺ + H₂O. Its record lists a doubt.", "ωB97M-V": 16.1, "PBE0-D3(BJ)": 19.5, "r²SCAN-D4": 20.6, "LC-ωPBE-D3(BJ)": 18.3, "CCSD(T)": 19.7}, {"member": "hydroxylamine, as NH₂OH", "note": "[Au(H₂O)₂]⁺ + NH₂OH ⇌ [Au(NH₂OH)(H₂O)]⁺ + H₂O.", "ωB97M-V": 10.1, "PBE0-D3(BJ)": 11.8, "r²SCAN-D4": 12.0, "LC-ωPBE-D3(BJ)": 11.0, "CCSD(T)": 11.6}, {"member": "imidazole, as C₃H₄N₂", "note": "[Au(H₂O)₂]⁺ + C₃H₄N₂ ⇌ [Au(C₃H₄N₂)(H₂O)]⁺ + H₂O.", "ωB97M-V": 13.2, "PBE0-D3(BJ)": 14.9, "r²SCAN-D4": 14.8, "LC-ωPBE-D3(BJ)": 14.7, "CCSD(T)": 14.9}, {"member": "pyrazole, as C₃H₄N₂", "note": "[Au(H₂O)₂]⁺ + C₃H₄N₂ ⇌ [Au(C₃H₄N₂)(H₂O)]⁺ + H₂O.", "ωB97M-V": 10.7, "PBE0-D3(BJ)": 12.4, "r²SCAN-D4": 12.4, "LC-ωPBE-D3(BJ)": 12.2, "CCSD(T)": 12.2}, {"member": "thiourea, as CH₄N₂S", "note": "[Au(H₂O)₂]⁺ + CH₄N₂S ⇌ [Au(CH₄N₂S)(H₂O)]⁺ + H₂O. Its record lists a doubt.", "ωB97M-V": 17.8, "PBE0-D3(BJ)": 20.2, "r²SCAN-D4": 20.3, "LC-ωPBE-D3(BJ)": 19.1, "CCSD(T)": 19.3}], "agreement": {"margin": 0.5, "all methods": {"on_each_member's_sign": {"agree": 9, "disagree": 0}, "on_each_pair's_order": {"agree": 29, "disagree": 0, "too_close_to_tell": 7}}, "PBE0-D3(BJ) against ωB97M-V": {"on_each_member's_sign": {"agree": 9, "disagree": 0}, "on_each_pair's_order": {"agree": 33, "disagree": 0, "too_close_to_tell": 3}, "mean_difference": 1.98, "mean_absolute_difference_as_percent_of_the_mean_size": 15.3, "mean_absolute_difference_in_changes_between_members_as_percent_of_their_mean_size": 14.9}, "r²SCAN-D4 against ωB97M-V": {"on_each_member's_sign": {"agree": 9, "disagree": 0}, "on_each_pair's_order": {"agree": 30, "disagree": 0, "too_close_to_tell": 6}, "mean_difference": 2.1, "mean_absolute_difference_as_percent_of_the_mean_size": 16.3, "mean_absolute_difference_in_changes_between_members_as_percent_of_their_mean_size": 25.2}, "LC-ωPBE-D3(BJ) against ωB97M-V": {"on_each_member's_sign": {"agree": 9, "disagree": 0}, "on_each_pair's_order": {"agree": 32, "disagree": 0, "too_close_to_tell": 4}, "mean_difference": 1.4, "mean_absolute_difference_as_percent_of_the_mean_size": 10.9, "mean_absolute_difference_in_changes_between_members_as_percent_of_their_mean_size": 12.3}, "CCSD(T) against ωB97M-V": {"on_each_member's_sign": {"agree": 9, "disagree": 0}, "on_each_pair's_order": {"agree": 32, "disagree": 0, "too_close_to_tell": 4}, "mean_difference": 1.82, "mean_absolute_difference_as_percent_of_the_mean_size": 14.1, "mean_absolute_difference_in_changes_between_members_as_percent_of_their_mean_size": 16.6}}}, {"quantity": "the product's shortest bond from the centre to that ligand, in Å", "methods_and_checks": ["B3LYP-D4 in C-PCM water, with no outer waters. Each species' form was chosen by ωB97M-V, allowing for outer waters, and so needn't be its lowest without them, or in another method."], "members": [{"member": "1,2,4-triazole, as C₂H₃N₃", "note": "In [Au(C₂H₃N₃)(H₂O)]⁺.", "B3LYP-D4": 2.012}, {"member": "ammonia, as NH₃", "note": "In [Au(NH₃)(H₂O)]⁺.", "B3LYP-D4": 2.04}, {"member": "benzotriazole, as C₆H₅N₃", "note": "In [Au(C₆H₅N₃)(H₂O)]⁺.", "B3LYP-D4": 2.009}, {"member": "ethanolamine, as C₂H₇NO", "note": "In [Au(C₂H₇NO)(H₂O)]⁺.", "B3LYP-D4": 2.05}, {"member": "ethylenediamine, as C₂H₈N₂", "note": "In [Au(C₂H₉N₂)(OH)]⁺.", "B3LYP-D4": 2.077}, {"member": "hydroxylamine, as NH₂OH", "note": "In [Au(NH₂OH)(H₂O)]⁺.", "B3LYP-D4": 2.043}, {"member": "imidazole, as C₃H₄N₂", "note": "In [Au(C₃H₄N₂)(H₂O)]⁺.", "B3LYP-D4": 2.007}, {"member": "pyrazole, as C₃H₄N₂", "note": "In [Au(C₃H₄N₂)(H₂O)]⁺.", "B3LYP-D4": 2.007}, {"member": "thiourea, as CH₄N₂S", "note": "In [Au(CH₄N₂S)(H₂O)]⁺.", "B3LYP-D4": 2.279}]}]}